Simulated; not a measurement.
{"material": "amorphous As₅Se₆₃Te₃₂", "nominal_atomic_percent": {"As": 5.0, "Se": 63.0, "Te": 32.0}, "how_its_cells_were_made": "A learned potential (a NEP) cooled 6 melts of about 100 atoms (starting temperature 1200 K) at 0.7 K/ps, under 0.3 GPa, and another, PET-MAD, annealed them. VASP, in r²SCAN+rVV10 without spin, then relaxed each glass's atoms and volume at 0 K. The melts were cooled under a load, which was chosen to bring six trial glasses near their measured densities. So fast a quench leaves more disorder than a real glass has, and the composition may really crystallise or unmix.", "cell": "Number 3 of 6. One cell's values scatter about the glass's.", "atoms_in_the_cell": {"As": 4, "Se": 62, "Te": 32}, "structure": {"method": "A learned potential's quench, last relaxed in r²SCAN+rVV10 by our DFT code.", "cubic_cell_side_angstrom": 14.68, "positions_angstrom": {"As": [[8.89, 14.2, 3.04], [7.48, 0.04, 6.28], [2.54, 13.36, 2.54], [13.87, 2.36, 7.85]], "Se": [[14.12, 7.55, 4.25], [4.77, 7.37, 6.24], [8.54, 0.2, 0.69], [4.83, 14.06, 14.34], [0.5, 5.55, 11.73], [10.65, 4.73, 3.58], [14.16, 12.12, 5.18], [9.42, 3.03, 12.74], [3.45, 2.1, 3.33], [14.26, 12.26, 9.92], [8.65, 11.45, 6.48], [1.14, 1.99, 3.74], [0.08, 5.93, 2.6], [10.25, 7.92, 9.94], [14.2, 13.87, 13.15], [6.57, 10.03, 13.24], [7.67, 7.92, 7.06], [14.31, 8.72, 14.56], [3.24, 12.32, 4.81], [10.14, 13.43, 12.12], [6.69, 14.41, 3.95], [1.51, 1.54, 8.42], [12.25, 5.53, 6.99], [7.33, 12.22, 13.26], [12.66, 13.9, 0.22], [12.5, 3.88, 14.0], [0.47, 14.46, 2.96], [1.94, 7.15, 8.65], [1.93, 6.88, 1.5], [13.37, 0.78, 6.23], [13.1, 14.22, 9.38], [11.03, 11.1, 9.04], [6.24, 5.54, 14.09], [4.93, 11.31, 7.9], [2.01, 9.4, 9.25], [4.8, 2.21, 6.64], [2.11, 4.68, 13.21], [11.17, 12.33, 14.07], [7.28, 2.52, 11.86], [2.43, 6.88, 6.34], [2.29, 10.2, 5.05], [12.66, 2.59, 2.82], [8.98, 11.8, 2.76], [1.69, 12.74, 10.79], [7.99, 2.35, 6.08], [14.06, 10.12, 6.69], [3.72, 3.56, 11.92], [7.39, 8.75, 3.69], [6.99, 7.29, 0.83], [9.33, 7.22, 0.99], [3.8, 5.88, 2.54], [0.67, 9.86, 12.76], [5.6, 6.56, 12.07], [11.21, 5.86, 10.51], [7.67, 13.59, 9.61], [12.31, 10.43, 2.22], [2.81, 0.58, 14.14], [5.37, 11.91, 1.77], [12.44, 7.62, 13.57], [9.54, 6.81, 6.22], [7.2, 6.89, 9.16], [7.49, 3.77, 2.04]], "Te": [[11.77, 0.5, 11.39], [1.05, 11.39, 1.73], [2.59, 3.64, 7.38], [14.31, 2.91, 0.94], [11.88, 12.11, 4.13], [4.57, 8.97, 4.19], [4.48, 14.57, 7.66], [11.84, 8.22, 3.36], [6.06, 4.69, 8.52], [1.54, 12.2, 13.62], [9.71, 5.55, 12.64], [11.97, 9.63, 10.89], [14.58, 4.46, 6.35], [7.27, 11.21, 8.65], [4.51, 10.02, 0.24], [10.72, 1.95, 5.96], [1.98, 14.08, 6.56], [10.22, 8.87, 13.82], [2.65, 1.23, 11.66], [6.33, 1.47, 0.77], [6.67, 11.17, 3.98], [9.97, 3.09, 1.76], [3.83, 3.62, 1.32], [13.59, 3.55, 11.75], [9.98, 13.85, 6.62], [8.27, 5.41, 4.33], [7.7, 2.58, 9.34], [11.66, 9.66, 6.97], [4.21, 9.72, 10.53], [3.45, 7.95, 12.58], [10.89, 3.73, 8.17], [5.94, 13.62, 11.57]]}}, "density": {"method": "The volume that VASP's r²SCAN+rVV10 gave after the learned potential's quench.", "known_error": "It was about 4% under the measured density in 32 chalcogenide glasses and films.", "g_per_cm3": 4.87}, "thermal_conductivity": {"method": "Calculated by the harmonic theory of Allen and Feldman, in r²SCAN+rVV10 without spin, by our plane-wave PAW DFT code. That relaxed the cell's atoms again at its volume, to 0.003 eV/Å, and found its force constants by perturbation theory, at 300 eV and Γ. They were interpolated to 4×4×4 wavevectors. The long-ranged forces of the Born charges are left out in this cell, where the filled and empty levels at that k-point, which may be a defect's, lie within 0.5 eV, and the levels there are smeared by 0.05 eV. A mode's diffusivity sums its couplings to the others by the heat flux, and we gave that sum's delta function a Gaussian's standard deviation of 0.31 meV, which is four spacings of the lower half of the modes. The modes have Bose–Einstein statistics, and the structure is frozen at every temperature. Anharmonicity, the long free paths of sound waves, any electrons' heat and a film's interfaces are left out.", "known_error": "It usually reads low, and it failed its check on changes. For about 35 chalcogenide glasses and films at room temperature, it gave a median of about 0.75 of the measured value, and 0.6 to 1.15 for eight in ten. Most bulk selenides read about 0.7, as did Ge₂Sb₂Te₅, the best-measured film, while one laboratory's films and two Te-rich glasses mostly read high. It followed the changes among bulk Ge–Ga–Se glasses, but among like tellurides it did worse than assuming none. Other temperatures are unchecked, and many such glasses soften or crystallise below 600 K.", "at_300_k_w_per_m_k": 0.135, "along_x_y_and_z_at_300_k_w_per_m_k": [0.148, 0.132, 0.126], "by_temperature_w_per_m_k": {"100 K": 0.128, "150 K": 0.132, "200 K": 0.134, "250 K": 0.135, "300 K": 0.135, "400 K": 0.136, "500 K": 0.136, "600 K": 0.136}}, "run_times": ["r²SCAN+rVV10 relaxation, perturbation theory and Allen–Feldman sums in our DFT code (98 atoms): 1,211 s on 16 vCPUs (AMD EPYC)."]}